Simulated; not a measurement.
{"formula": "Ag5AsO6", "space_group": "C2/m", "property": "plasma frequency and Fermi velocity", "method": {"name": "r²SCAN", "program": "The DFT code and BoltzTraP2 26.3.1", "known_error": "In our tests on 28 metals, its plasma frequencies missed the measured ones by 13% in the median and were mostly too high, most of all in the magnets Fe and FeSn, at 1.7 and 2.6 times the measured."}, "notes": ["BoltzTraP2 interpolated the bands from 3049 irreducible k-points. The sums over the Fermi surface are at 300 K, without spin–orbit coupling. The plasma frequency is Drude's, unscreened. All electrons are taken to have one mean free path λ, which isn't calculated. Correlations that make electrons heavier are left out."], "caution": "The crystal's structure or ground state is in some doubt; see the notes after the results.", "values": {"plasma_frequency_eV": 1.42, "rms_fermi_velocity_1e5_m_per_s": 1.56, "resistivity_times_mean_free_path_1e-16_ohm_m2": 41.1, "lowest_plasma_frequency_eV": 1.26, "highest_plasma_frequency_eV": 1.67, "resistivity_times_mean_free_path_along_best_axis_1e-16_ohm_m2": 31.3, "resistivity_times_mean_free_path_along_worst_axis_1e-16_ohm_m2": 50.2}, "structure": {"cell": {"a": 5.864, "b": 9.825, "c": 5.809, "beta": 114.82}, "sites": [["Ag", "2a", 0, 0, 0], ["Ag", "4g", 0, 0.3431, 0], ["Ag", "4h", 0, 0.1762, 0.5], ["As", "2d", 0, 0.5, 0.5], ["O", "4i", 0.2737, 0, 0.6451], ["O", "8j", 0.1892, 0.3666, 0.7286]], "relaxed_in": "r²SCAN", "starting_structure": "a calculated one from the Alexandria database"}, "ground_state": {"method": "r²SCAN", "program": "dft", "energy_above_hull_meV_per_atom": 72, "magnetic_order": "none"}, "notes_on_the_results": {"notes": ["The plasma frequency is 1.67 eV at 3° from [101], 1.30 along b and 1.26 at 4° from [10−1], with a root mean square of 1.42. On their own k-mesh, these sums have 0.41 states per eV and atom at the Fermi level.", "The resistivity times λ is 31.3 × 10⁻¹⁶ Ω m² along [101], 47.4 at 2° from [10−1] and 50.2 along b, with a harmonic mean of 41.1.", "The remaining notes are on the crystal's structure and ground state.", "By the formula's charges, there are holes on its Ag or its anions, which r²SCAN may spread too far. So the real crystal may have moments or a gap, as most other salts with such holes do in our calculations."]}, "run_times": {"this_property": ["r²SCAN single point with band energies, 9 runs (12 atoms, 288 k-points): from 7 s (bands at 150 k-points) to 45 s (bands at 1,016 k-points) on 16 vCPUs, summing to 3.0 min.", "BoltzTraP2, band interpolation and Boltzmann transport, 4 runs (12 atoms): from 3 s (4 bands, 150 irreducible k-points) to 45 s (5 bands, 3,049 irreducible k-points) on 4 vCPUs (AMD EPYC), summing to 56 s.", "Together these used 51 vCPU-minutes."]}}